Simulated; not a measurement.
{"formula": "Zn2PdF8", "space_group": "C2/m", "property": "spin–orbit splittings at the band edges", "method": {"name": "r²SCAN with spin–orbit coupling", "program": "dft", "known_error": "In our tests on 11 semiconductors with no atom heavier than tellurium, r²SCAN's split-off energies were typically 5% under the measured ones (in Carrier and Wei, arXiv:cond-mat/0403409), while its gaps are usually too narrow, and its spin splittings have had only one test against measurement (Sakano et al., arXiv:1205.3005)."}, "notes": ["The bands, and so the gap, were made self-consistent with spin–orbit coupling, with no atom moved.", "The crystal has an inversion, which with time reversal keeps every level twofold, so no band's spins are split.", "Coordinates of k are in the reciprocal axes of the conventional cell.", "The remaining notes are on the crystal's structure and ground state.", "In our tests on compounds of Rh, Ir, Pd, Pt or Au with oxygen or a halogen, the gap in r²SCAN was typically 30 to 50% narrower than HSE06's, which may itself be too wide."], "structure": {"cell": {"a": 9.19, "b": 6.773, "c": 4.188, "beta": 91.94}, "sites": [["Zn", "4i", 0.3791, 0, 0.2353], ["Pd", "2a", 0, 0, 0], ["F", "4i", 0.1687, 0, 0.2823], ["F", "4i", 0.4025, 0, 0.7369], ["F", "8j", 0.103, 0.2026, 0.7774]], "relaxed_in": "r²SCAN", "starting_structure": "a calculated one from the Alexandria database"}, "values": {"r²SCAN_gap_without_the_coupling_eV": 2.04, "r²SCAN_gap_with_the_coupling_eV": 2.04, "valence_top_at": "Γ", "conduction_bottom_at": "zone-boundary point k = (1, 0, 0)", "valence_spin_splitting_meV": 0, "valence_spin_splitting_coefficient_α_eV_Å": 0, "conduction_spin_splitting_meV": 0, "conduction_spin_splitting_coefficient_α_eV_Å": 0}, "ground_state": {"method": "r²SCAN", "program": "dft", "energy_above_hull_meV_per_atom": 58, "magnetic_order": "none"}, "notes_on_the_results": {"notes": ["Without the coupling, neither edge is a threefold level that lies clear of the other bands, so no split-off energy is given."]}, "run_times": {"this_property": ["r²SCAN+SOC single point with band energies (11 atoms, 80 k-points, with a search for the band edges over many further k-points): 11 s on 16 vCPUs (AMD EPYC)."]}}